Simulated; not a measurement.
{"material": "amorphous Mg₀.₇Hf₀.₃O₁.₃ on monolayer WS₂", "family": "amorphous insulators on monolayer channels", "design": {"channel": "WS2", "host": "Mg", "guest": "Hf", "share": 0.3, "nitrogen": 0}, "what": "one periodic stack of amorphous Mg₀.₇Hf₀.₃O₁.₃ and monolayer WS₂, with two interfaces", "formula": "Hf17Mg39W12H8O77S24", "method": "A stack is periodic, with one perfect trigonal prismatic sheet of 12 formula units between the two faces of a film of the insulator. The film was melted and quenched alone by the learned potential PET-MAD, with every mass set to 25 u, and four hydrogens on each face, which extra anions balance (two H₂O in an oxide). Restraints kept it within 21 Å, the anions apart, and each hydrogen on an anion near its face. That potential, with D3's dispersion, laid the sheet on the film and set the stack's height. Then r²SCAN+rVV10 relaxed its atoms for up to about eight steps at Γ, and r²SCAN at one other k-point lined up the sheet and the film's middle by the potentials at their atoms. The insulator's edges are medians over 6 cells of the glass alone, which PET-MAD quenched and r²SCAN relaxed. They are from PBE0 with 1/ε∞ of exact exchange, in one snapshot of PET-MAD's zero-point and 300 K vibrations. The sheet is cut from the 2H crystal, as r²SCAN+rVV10 relaxes that. Its edges are the free sheet's in HSE06, each moved as spin–orbit coupling moves r²SCAN's. The code is our DFT code, but for the crystal, the spin–orbit shifts and the glass's ε∞, which are VASP's.", "check_against_measurements": {"summary": "This method failed its check, against 20 barriers for holes by photoemission on MoS₂ and WS₂ of one or more layers. A change of insulator was 1.31 eV off (root mean square), where 0.5 was allowed and predicting no change gives 1.28. The values were 1.0 eV off, and the worst, one each of TiO₂ and ZnO, 2.5 eV. Three changes of channel on silica were 0.95 eV off, against 0.57. Six conduction edges by internal photoemission were from 0.4 eV too low to 1.4 eV too high. These figures are from before hydrogen was tethered to the anions in the melt. The channel's gap, which the barrier for electrons subtracts, is unchecked, as are the density, the permittivity and the bonds.", "properties": {}}, "caveats": ["The barriers rest on the dipoles of the film's faces, which the potential and the assumed amount of hydrogen set, and the standard errors leave that out. The potential feels no long-range field, and nothing keeps a film unpolarised. So a stack's barriers are for the film's middle, between faces whose own can differ by 2 eV. An insulator that is grown on a sheet may meet it quite differently, and its screening of the sheet's gap isn't included.", "A stack has a gap if r²SCAN gives it over 0.3 eV at its one k-point. The others are averaged in, and the mean is unsound if they are the majority.", "By our own rule, a cell is partly crystallised if its cations' strongest Bragg peak is over half a perfect crystal's. Glassy ones have 0.15 to 0.4 of it, and some lie between.", "The hybrid's gaps of these glasses can miss those of real films by about 2 eV either way. Silica's is 9.9 eV against a measured 8.9 (Afanas'ev and Stesmans, 2000).", "The quick quench leaves defects in some films, such as molecules of water, or silicon with under four anions."], "this_stack": {"electron_barrier_ev": 2.336, "hole_barrier_ev": 1.576, "r2scan_gap_at_one_k_point_ev": 2.124}, "mean_of_all_stacks": {"electron_barrier_ev": 2.588, "hole_barrier_ev": 1.318, "percent_with_a_gap": 100.0}, "partly_crystallised": false, "strongest_bragg_peak_of_the_cations": 0.32, "closest_pair_across_without_hydrogen": {"atoms": "S–O", "angstrom": 3.06}, "hydrogens_on_no_anion": 0, "oxygens_with_two_or_more_hydrogens": 0, "quench_ps": 14.7, "structure_from_learned_potential": {"lattice_angstrom": [[10.97, 0.0, 0.0], [-5.485, 9.5, 0.0], [0.0, 0.0, 24.704]], "sites_fractional": [["W", 0.1846, 0.6754, 0.0571], ["S", 0.8514, 0.3424, 0.9933], ["S", 0.8509, 0.3417, 0.1197], ["W", 0.3516, 0.0092, 0.057], ["S", 0.0171, 0.6754, 0.9944], ["S", 0.0184, 0.6751, 0.1204], ["W", 0.1851, 0.1759, 0.0565], ["S", 0.852, 0.8423, 0.9936], ["S", 0.8511, 0.8423, 0.1201], ["W", 0.3516, 0.5081, 0.0559], ["S", 0.0177, 0.1754, 0.9935], ["S", 0.0182, 0.1759, 0.1196], ["W", 0.519, 0.8432, 0.0562], ["S", 0.1843, 0.508, 0.9937], ["S", 0.1853, 0.5088, 0.1189], ["W", 0.5178, 0.3418, 0.0569], ["S", 0.1846, 0.0082, 0.9936], ["S", 0.1851, 0.0097, 0.1199], ["W", 0.6858, 0.6754, 0.0565], ["S", 0.3517, 0.3417, 0.993], ["S", 0.351, 0.343, 0.1197], ["W", 0.8511, 0.0085, 0.0568], ["S", 0.5184, 0.6758, 0.993], ["S", 0.5186, 0.6759, 0.1183], ["W", 0.6843, 0.1756, 0.0566], ["S", 0.3509, 0.8425, 0.9942], ["S", 0.3526, 0.8421, 0.1195], ["W", 0.8508, 0.5081, 0.0571], ["S", 0.5175, 0.175, 0.9935], ["S", 0.5178, 0.1753, 0.1203], ["W", 0.0179, 0.8422, 0.0573], ["S", 0.6847, 0.5082, 0.9936], ["S", 0.6845, 0.5088, 0.1203], ["W", 0.0171, 0.3416, 0.0565], ["S", 0.6855, 0.0096, 0.9933], ["S", 0.6843, 0.0092, 0.1199], ["Mg", 0.2471, 0.6177, 0.6365], ["Mg", 0.3038, 0.8428, 0.8492], ["O", 0.876, 0.3656, 0.4532], ["O", 0.6735, 0.966, 0.6042], ["Mg", 0.6713, 0.512, 0.6495], ["Mg", 0.7217, 0.9551, 0.3167], ["O", 0.7455, 0.6042, 0.4224], ["O", 0.1981, 0.664, 0.3002], ["O", 0.4179, 0.1807, 0.3136], ["O", 0.0571, 0.4727, 0.6101], ["O", 0.3116, 0.6471, 0.417], ["O", 0.6503, 0.6412, 0.5981], ["O", 0.5167, 0.0118, 0.6859], ["O", 0.0172, 0.4491, 0.7227], ["O", 0.3771, 0.1962, 0.7228], ["Mg", 0.0647, 0.75, 0.7265], ["O", 0.3638, 0.6715, 0.7039], ["O", 0.5995, 0.8731, 0.766], ["Mg", 0.486, 0.9504, 0.6134], ["O", 0.3864, 0.5592, 0.8041], ["O", 0.5331, 0.7626, 0.3271], ["O", 0.5969, 0.7768, 0.4308], ["O", 0.9302, 0.164, 0.658], ["Hf", 0.4689, 0.8371, 0.3907], ["Mg", 0.5991, 0.3137, 0.5685], ["Mg", 0.2577, 0.0048, 0.348], ["Mg", 0.0516, 0.7839, 0.5966], ["Mg", 0.7012, 0.4467, 0.2939], ["O", 0.0571, 0.3933, 0.8223], ["Mg", 0.7144, 0.0411, 0.697], ["O", 0.7055, 0.6935, 0.7856], ["Mg", 0.0946, 0.2413, 0.7921], ["O", 0.2265, 0.8533, 0.2297], ["Mg", 0.9941, 0.0051, 0.3293], ["Mg", 0.5578, 0.1839, 0.7306], ["O", 0.2315, 0.3537, 0.7357], ["Mg", 0.456, 0.4833, 0.5675], ["Hf", 0.7619, 0.8463, 0.6032], ["O", 0.9567, 0.0663, 0.7637], ["O", 0.3912, 0.9298, 0.3397], ["O", 0.2328, 0.2011, 0.8249], ["Hf", 0.0811, 0.7796, 0.4746], ["Mg", 0.7178, 0.1096, 0.5507], ["Mg", 0.3902, 0.8542, 0.7338], ["Mg", 0.8926, 0.2806, 0.2822], ["O", 0.7135, 0.2779, 0.2691], ["Mg", 0.915, 0.7344, 0.3676], ["O", 0.1835, 0.6673, 0.8888], ["O", 0.1842, 0.152, 0.3638], ["O", 0.4873, 0.3551, 0.617], ["Hf", 0.7985, 0.9151, 0.4469], ["Hf", 0.5981, 0.4002, 0.4351], ["Hf", 0.5692, 0.1381, 0.3178], ["O", 0.7869, 0.4418, 0.5998], ["O", 0.4252, 0.8944, 0.4703], ["O", 0.6777, 0.3234, 0.3721], ["Hf", 0.0029, 0.0315, 0.6873], ["O", 0.5382, 0.5104, 0.7085], ["O", 0.3716, 0.6492, 0.2288], ["O", 0.7609, 0.0741, 0.4776], ["Mg", 0.4515, 0.5859, 0.285], ["O", 0.8721, 0.5165, 0.8075], ["O", 0.9045, 0.2803, 0.5504], ["O", 0.0225, 0.3721, 0.2237], ["O", 0.5957, 0.4462, 0.5137], ["O", 0.0339, 0.665, 0.4078], ["O", 0.1702, 0.1689, 0.6376], ["Mg", 0.8838, 0.4655, 0.3798], ["O", 0.5803, 0.9882, 0.2608], ["O", 0.7225, 0.1589, 0.7651], ["Hf", 0.3378, 0.7041, 0.5097], ["O", 0.2805, 0.4383, 0.619], ["O", 0.4968, 0.9238, 0.8772], ["O", 0.0677, 0.8803, 0.3225], ["Mg", 0.3677, 0.8194, 0.2664], ["O", 0.1761, 0.9221, 0.8504], ["Hf", 0.9682, 0.2526, 0.475], ["Mg", 0.1493, 0.0719, 0.5668], ["O", 0.5505, 0.2025, 0.4603], ["Mg", 0.3775, 0.3296, 0.3317], ["O", 0.885, 0.5873, 0.3141], ["O", 0.1998, 0.7238, 0.7772], ["O", 0.2956, 0.176, 0.5065], ["Mg", 0.1832, 0.504, 0.2632], ["Mg", 0.7907, 0.8895, 0.7721], ["O", 0.4411, 0.4097, 0.4059], ["Mg", 0.0587, 0.5929, 0.8302], ["O", 0.6501, 0.0436, 0.3721], ["Hf", 0.3855, 0.0518, 0.4988], ["Mg", 0.0692, 0.7309, 0.2796], ["O", 0.7214, 0.3751, 0.7089], ["O", 0.3877, 0.5566, 0.5117], ["O", 0.0594, 0.1748, 0.5331], ["O", 0.975, 0.9133, 0.6125], ["O", 0.7742, 0.8359, 0.5218], ["O", 0.0033, 0.3978, 0.3469], ["O", 0.1055, 0.7006, 0.6548], ["O", 0.9327, 0.6735, 0.5315], ["O", 0.5343, 0.1092, 0.562], ["O", 0.1096, 0.9455, 0.7297], ["Hf", 0.7176, 0.518, 0.7678], ["O", 0.7877, 0.8884, 0.688], ["Mg", 0.0938, 0.2826, 0.3538], ["Mg", 0.9417, 0.4842, 0.5413], ["O", 0.9906, 0.906, 0.4554], ["O", 0.957, 0.1051, 0.4187], ["Mg", 0.3413, 0.4908, 0.4388], ["O", 0.8119, 0.8527, 0.3625], ["O", 0.5706, 0.5148, 0.3085], ["O", 0.5582, 0.3675, 0.8043], ["O", 0.1977, 0.9155, 0.5439], ["Mg", 0.594, 0.0176, 0.8129], ["O", 0.2431, 0.9826, 0.4329], ["O", 0.3671, 0.7653, 0.5851], ["Mg", 0.2103, 0.5272, 0.7548], ["O", 0.2702, 0.4218, 0.31], ["O", 0.1354, 0.6309, 0.5063], ["Mg", 0.7448, 0.6424, 0.5169], ["Hf", 0.9224, 0.4952, 0.6651], ["Hf", 0.3475, 0.3323, 0.6763], ["Mg", 0.8655, 0.3471, 0.7741], ["O", 0.1591, 0.3287, 0.4379], ["Mg", 0.632, 0.6654, 0.3698], ["Mg", 0.1502, 0.5916, 0.3708], ["O", 0.4126, 0.0065, 0.7886], ["O", 0.8633, 0.6353, 0.6974], ["Hf", 0.5185, 0.664, 0.7487], ["Hf", 0.066, 0.292, 0.603], ["Hf", 0.1518, 0.1186, 0.4439], ["O", 0.9149, 0.1171, 0.3029], ["Mg", 0.3912, 0.3814, 0.8053], ["Mg", 0.7024, 0.1859, 0.4285], ["Hf", 0.2602, 0.0622, 0.7841], ["H", 0.4019, 0.6526, 0.192], ["H", 0.6198, 0.0336, 0.2267], ["H", 0.2344, 0.9274, 0.207], ["H", 0.0283, 0.3114, 0.1971], ["H", 0.1543, 0.6684, 0.9251], ["H", 0.0814, 0.3989, 0.8602], ["H", 0.5185, 0.8772, 0.9051], ["H", 0.1465, 0.9512, 0.8821]]}, "structure_after_r2scan": {"lattice_angstrom": [[10.97, 0.0, 0.0], [-5.485, 9.5, 0.0], [0.0, 0.0, 24.704]], "sites_fractional": [["W", 0.1875, 0.6651, 0.0554], ["S", 0.8538, 0.332, 0.991], ["S", 0.8527, 0.3307, 0.1183], ["W", 0.3544, 0.9986, 0.0553], ["S", 0.0192, 0.6652, 0.9925], ["S", 0.0204, 0.6643, 0.1191], ["W", 0.1878, 0.1658, 0.0548], ["S", 0.8553, 0.8323, 0.9914], ["S", 0.8534, 0.8314, 0.1187], ["W", 0.3544, 0.4982, 0.0541], ["S", 0.0205, 0.165, 0.9913], ["S", 0.0208, 0.1651, 0.1183], ["W", 0.521, 0.8321, 0.0544], ["S", 0.1867, 0.4976, 0.9914], ["S", 0.1879, 0.4978, 0.1177], ["W", 0.5206, 0.3316, 0.0548], ["S", 0.1872, 0.9981, 0.9918], ["S", 0.1878, 0.9998, 0.1185], ["W", 0.6884, 0.665, 0.0545], ["S", 0.3543, 0.3313, 0.9909], ["S", 0.3544, 0.3325, 0.1183], ["W", 0.8541, 0.9982, 0.055], ["S", 0.5215, 0.6654, 0.9907], ["S", 0.5219, 0.6652, 0.1173], ["W", 0.6871, 0.1652, 0.0545], ["S", 0.3535, 0.8322, 0.9921], ["S", 0.3553, 0.832, 0.1186], ["W", 0.8533, 0.4975, 0.0552], ["S", 0.52, 0.1646, 0.9911], ["S", 0.5212, 0.1654, 0.1187], ["W", 0.0207, 0.832, 0.0557], ["S", 0.6875, 0.4978, 0.9911], ["S", 0.687, 0.4982, 0.1186], ["W", 0.0199, 0.3314, 0.0548], ["S", 0.6884, 0.9989, 0.9912], ["S", 0.687, 0.9985, 0.1183], ["Mg", 0.2496, 0.6205, 0.6366], ["Mg", 0.3051, 0.8469, 0.8485], ["O", 0.8763, 0.3648, 0.4488], ["O", 0.675, 0.9725, 0.6056], ["Mg", 0.6712, 0.5152, 0.6517], ["Mg", 0.7183, 0.9564, 0.3165], ["O", 0.7436, 0.6093, 0.4217], ["O", 0.1982, 0.6704, 0.3033], ["O", 0.414, 0.182, 0.3118], ["O", 0.0572, 0.4743, 0.6122], ["O", 0.3118, 0.6499, 0.4179], ["O", 0.6505, 0.6444, 0.5995], ["O", 0.516, 0.016, 0.6865], ["O", 0.0177, 0.455, 0.7255], ["O", 0.3776, 0.201, 0.7245], ["Mg", 0.0674, 0.7569, 0.726], ["O", 0.3636, 0.6723, 0.7045], ["O", 0.5941, 0.8734, 0.7676], ["Mg", 0.4855, 0.955, 0.6137], ["O", 0.3851, 0.5577, 0.8047], ["O", 0.5279, 0.7643, 0.3266], ["O", 0.595, 0.7809, 0.4308], ["O", 0.9308, 0.169, 0.6581], ["Hf", 0.4669, 0.8407, 0.3912], ["Mg", 0.6016, 0.3186, 0.5696], ["Mg", 0.2559, 0.009, 0.3493], ["Mg", 0.052, 0.7893, 0.597], ["Mg", 0.6976, 0.4488, 0.2943], ["O", 0.0617, 0.3976, 0.8236], ["Mg", 0.715, 0.0466, 0.6957], ["O", 0.7051, 0.697, 0.7873], ["Mg", 0.0946, 0.2418, 0.7939], ["O", 0.2245, 0.8519, 0.2276], ["Mg", 0.9915, 0.0076, 0.3301], ["Mg", 0.5586, 0.1885, 0.7316], ["O", 0.2286, 0.3511, 0.7361], ["Mg", 0.456, 0.4852, 0.5678], ["Hf", 0.7607, 0.8496, 0.604], ["O", 0.9557, 0.0685, 0.7647], ["O", 0.3893, 0.9342, 0.3406], ["O", 0.2336, 0.2015, 0.826], ["Hf", 0.0808, 0.7837, 0.4749], ["Mg", 0.7187, 0.1142, 0.5512], ["Mg", 0.3935, 0.857, 0.7344], ["Mg", 0.8878, 0.2793, 0.2804], ["O", 0.7092, 0.2787, 0.2678], ["Mg", 0.9121, 0.7366, 0.3678], ["O", 0.1907, 0.6674, 0.8872], ["O", 0.1826, 0.1548, 0.3644], ["O", 0.4884, 0.3577, 0.6182], ["Hf", 0.7965, 0.917, 0.4475], ["Hf", 0.5987, 0.4056, 0.4354], ["Hf", 0.566, 0.141, 0.318], ["O", 0.7886, 0.4472, 0.6016], ["O", 0.4223, 0.8975, 0.4703], ["O", 0.6739, 0.3268, 0.3708], ["Hf", 0.0019, 0.0358, 0.6879], ["O", 0.5362, 0.511, 0.7102], ["O", 0.3607, 0.6468, 0.2293], ["O", 0.7592, 0.076, 0.4782], ["Mg", 0.4462, 0.587, 0.2848], ["O", 0.8705, 0.5159, 0.8115], ["O", 0.9056, 0.2872, 0.5498], ["O", 0.0221, 0.3741, 0.2222], ["O", 0.5969, 0.4492, 0.5143], ["O", 0.0307, 0.6669, 0.4085], ["O", 0.1696, 0.1712, 0.6379], ["Mg", 0.8821, 0.4662, 0.3776], ["O", 0.5765, 0.9898, 0.2608], ["O", 0.723, 0.1608, 0.7656], ["Hf", 0.3389, 0.7077, 0.51], ["O", 0.2809, 0.4408, 0.6194], ["O", 0.4979, 0.9214, 0.8783], ["O", 0.0668, 0.884, 0.3226], ["Mg", 0.366, 0.8208, 0.2681], ["O", 0.1745, 0.9225, 0.8512], ["Hf", 0.9663, 0.2546, 0.4748], ["Mg", 0.1484, 0.0749, 0.567], ["O", 0.5498, 0.2065, 0.46], ["Mg", 0.3755, 0.3312, 0.3321], ["O", 0.883, 0.5902, 0.3132], ["O", 0.2018, 0.7317, 0.7771], ["O", 0.2954, 0.1809, 0.5067], ["Mg", 0.1709, 0.5023, 0.2692], ["Mg", 0.7879, 0.8929, 0.7725], ["O", 0.4393, 0.4102, 0.4066], ["Mg", 0.0615, 0.5958, 0.8289], ["O", 0.6486, 0.0465, 0.3719], ["Hf", 0.3857, 0.0566, 0.499], ["Mg", 0.0694, 0.7347, 0.2813], ["O", 0.7229, 0.3794, 0.7108], ["O", 0.3883, 0.5596, 0.5123], ["O", 0.0579, 0.1767, 0.5328], ["O", 0.9729, 0.9162, 0.6133], ["O", 0.7731, 0.8392, 0.5226], ["O", 0.006, 0.4042, 0.3422], ["O", 0.1043, 0.7038, 0.6547], ["O", 0.9334, 0.6778, 0.5322], ["O", 0.535, 0.1136, 0.562], ["O", 0.1109, 0.9514, 0.7295], ["Hf", 0.7201, 0.5224, 0.7704], ["O", 0.7865, 0.8926, 0.6888], ["Mg", 0.0915, 0.2848, 0.3545], ["Mg", 0.9473, 0.4927, 0.5443], ["O", 0.989, 0.908, 0.4554], ["O", 0.9551, 0.1067, 0.4183], ["Mg", 0.3398, 0.4918, 0.4397], ["O", 0.8091, 0.8556, 0.3622], ["O", 0.5674, 0.5178, 0.3081], ["O", 0.5603, 0.3703, 0.8059], ["O", 0.1983, 0.9202, 0.5446], ["Mg", 0.5947, 0.021, 0.8137], ["O", 0.2418, 0.9861, 0.4335], ["O", 0.3687, 0.7689, 0.5853], ["Mg", 0.2107, 0.5252, 0.7547], ["O", 0.2675, 0.4226, 0.3107], ["O", 0.1365, 0.6348, 0.5071], ["Mg", 0.7444, 0.6454, 0.5194], ["Hf", 0.9234, 0.4994, 0.667], ["Hf", 0.3468, 0.3344, 0.6761], ["Mg", 0.8648, 0.3489, 0.7758], ["O", 0.1563, 0.3323, 0.4374], ["Mg", 0.6292, 0.6685, 0.3695], ["Mg", 0.1482, 0.5945, 0.3737], ["O", 0.4147, 0.0116, 0.7902], ["O", 0.8644, 0.6394, 0.7006], ["Hf", 0.5177, 0.6651, 0.75], ["Hf", 0.0663, 0.2948, 0.6028], ["Hf", 0.15, 0.1214, 0.4445], ["O", 0.9114, 0.1177, 0.3015], ["Mg", 0.3914, 0.3801, 0.8027], ["Mg", 0.7, 0.1869, 0.4286], ["Hf", 0.2607, 0.0645, 0.7842], ["H", 0.3796, 0.6465, 0.1915], ["H", 0.6168, 0.0389, 0.2274], ["H", 0.2376, 0.9406, 0.2153], ["H", 0.0382, 0.3094, 0.2016], ["H", 0.1636, 0.6675, 0.9239], ["H", 0.0948, 0.4103, 0.8607], ["H", 0.5131, 0.8535, 0.897], ["H", 0.1468, 0.9579, 0.8815]]}, "definitions": "The barrier for holes is the channel's valence edge less the insulator's, and that for electrons is the insulator's conduction edge less the channel's. By our own rule, the glass's valence edge passes over one filled level for every 20 anions, which in oxides usually puts it 0.2 to 0.7 eV under the highest, and with nitrogen can put it further. Its conduction edge passes over up to as many empty levels that are spread over fewer than ten atoms.", "run_times": ["r²SCAN and HSE06 on the channel in our DFT code, 2 runs (3 to 12 atoms): 22 to 28 s each on 16 vCPUs (AMD EPYC, Intel Xeon).", "melt, quench and vibrations of the glass with PET-MAD, 6 runs (115 atoms): 2,476 to 5,601 s each on 4 vCPUs (AMD EPYC).", "r²SCAN relaxation of the glass in our DFT code, 6 runs (115 atoms): 113 to 581 s each on 16 vCPUs (AMD EPYC, Intel Xeon).", "levels of the glass in our DFT code, once with HSE06 and twice with dielectric-dependent PBE0, 6 runs (115 atoms): 352 to 670 s each on 16 vCPUs (AMD EPYC, Intel Xeon).", "melt and quench of the film with PET-MAD, 16 runs (141 atoms): 2,370 to 2,700 s each on 4 vCPUs (AMD EPYC).", "relaxation of the sheet on the film with PET-MAD and D3, 16 runs (177 atoms): 477 to 722 s each on 4 vCPUs (AMD EPYC, Intel Xeon).", "r²SCAN+rVV10 relaxation of the stack in our DFT code, 16 runs (177 atoms): 84 to 195 s each on 16 vCPUs (AMD EPYC, Intel Xeon)."]}